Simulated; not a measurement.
{"formula": "C12H18Cl4N2", "space_group": "P-1", "property": "band gap", "method": {"name": "HSE06, without phonons or spin–orbit coupling, but for the values that name the coupling", "program": "dft", "known_error": "In our tests on crystals of molecules or rare-gas atoms, HSE06's gap was 2 to 4.6 eV narrower than our G₀W₀'s and 3.8 narrower than one measured band gap, though 0.3 above one edge of absorption."}, "notes": ["Coordinates of k are in the reciprocal axes of the conventional cell."], "structure": {"cell": {"a": 5.525, "b": 9.182, "c": 15.05, "alpha": 101.17, "beta": 89.37, "gamma": 95.58}, "sites": [["C", "2i", -0.0041, 0.3525, 0.3683], ["C", "2i", 0.0513, 0.4185, 0.2857], ["C", "2i", 0.0731, 0.5516, 0.8605], ["C", "2i", 0.098, 0.7648, 0.4752], ["C", "2i", 0.1066, 0.2009, 0.4735], ["C", "2i", 0.1708, 0.7855, 0.8158], ["C", "2i", 0.1523, 0.2591, 0.3956], ["C", "2i", 0.2103, 0.6147, 0.5802], ["C", "2i", 0.2572, 0.6729, 0.5025], ["C", "2i", 0.2727, 0.5861, 0.9316], ["C", "2i", 0.3739, 0.8274, 0.8851], ["C", "2i", 0.4445, 0.1463, 0.7389], ["H", "2i", -0.0022, 0.1705, 0.1544], ["H", "2i", 0.0469, 0.4311, 0.837], ["H", "2i", 0.0682, 0.5404, 0.3042], ["H", "2i", 0.0986, 0.4116, 0.1084], ["H", "2i", 0.134, 0.8103, 0.4144], ["H", "2i", 0.2171, 0.8385, 0.7581], ["H", "2i", 0.1673, 0.7889, 0.9973], ["H", "2i", 0.2298, 0.1282, 0.4937], ["H", "2i", 0.2296, 0.3863, 0.2587], ["H", "2i", 0.2226, 0.5371, 0.9903], ["H", "2i", 0.3123, 0.2321, 0.3556], ["H", "2i", 0.3337, 0.5424, 0.6012], ["H", "2i", 0.3919, 0.9472, 0.9115], ["H", "2i", 0.3064, 0.1245, 0.788], ["H", "2i", 0.4181, 0.6467, 0.4631], ["H", "2i", 0.4709, 0.7732, 1.0062], ["H", "2i", 0.4418, 0.5448, 0.9037], ["H", "2i", 0.5464, 0.7927, 0.8566], ["N", "2i", 0.1376, 0.6242, 0.7844], ["N", "2i", 0.3203, 0.7506, 0.9626], ["Cl", "2i", 0.179, 0.1965, 0.9429], ["Cl", "2i", 0.2693, 0.8635, 0.2104], ["Cl", "2i", 0.3955, 0.0126, 0.6379], ["Cl", "2i", 0.4179, 0.3288, 0.7205]], "relaxed_in": "r²SCAN+rVV10", "starting_structure": "a measured one from the Crystallography Open Database"}, "values": {"band_gap_eV": 4.92, "gap_type": "direct", "valence_top_at": "zone-boundary point k = (0.5, 0, 0)", "conduction_bottom_at": "zone-boundary point k = (0.5, 0, 0)", "least_direct_gap_eV": 4.92, "band_gap_with_spin_orbit_eV": 4.92}, "ground_state": {"method": "r²SCAN+rVV10", "program": "dft", "energy_above_hull_meV_per_atom": 198, "band_gap_eV": 3.69, "magnetic_order": "none"}, "notes_on_the_results": {"notes": ["Spin–orbit coupling doesn't change the gap in r²SCAN on this structure, and so is taken not to change HSE06's.", "The remaining notes are on the crystal's structure and ground state.", "Its volume ends 7% smaller than in the measured structure from which it began. The calculation leaves out thermal and zero-point expansion."]}, "run_times": {"this_property": ["HSE06 single point with band energies (72 atoms, 8 k-points, bands at 4 k-points): 37 s on 32 vCPUs (Intel Xeon).", "r²SCAN single point, 2 runs (72 atoms): 15 s (18 k-points) and 31 s (60 k-points) on 16 vCPUs (Intel Xeon).", "r²SCAN single point with band energies, 2 runs (72 atoms, 18 k-points): 9 s (bands at 24 k-points) and 41 s (bands at 61 k-points) on 16 vCPUs.", "r²SCAN+SOC single point with band energies (72 atoms, 18 k-points, with a search for the band edges over many further k-points): 59 s on 16 vCPUs (Intel Xeon).", "Together these used 61 vCPU-minutes.", "Of these, the runs added for a study of the band edges with spin–orbit coupling (methods run: r²SCAN, r²SCAN+SOC) used 41 vCPU-minutes.", "A calculation may also rest on runs that weren't added for it."]}}